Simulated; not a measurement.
{"material": "amorphous Sn₅₇In₂₂Zn₁₁Ga₁₀ oxide", "nominal_atomic_percent": {"Ga": 3.66, "In": 8.06, "O": 63.37, "Sn": 20.88, "Zn": 4.03}, "how_its_cells_were_made": "The learned potential PET-MAD-S 1.6 cooled 6 melts of about 101 atoms (starting temperature 3500 to 3600 K) at 76 to 80 K/ps, with its pressure corrected to DFT's, to 45% of their starting temperature, and then to 300 K in a few ps. VASP, in r²SCAN+rVV10 without spin, then relaxed each glass's atoms and volume at 0 K. Springs kept the hot anions from pairing. So fast a quench leaves more disorder than a real glass has, and the composition may really crystallise or unmix.", "cells": 6, "density": {"method": "The volume that VASP's r²SCAN+rVV10 gave after the learned potential's quench.", "known_error": "It was 4% from the measured density (root mean square) in 45 oxide glasses and dense films.", "g_per_cm3": 6.55}, "thermal_conductivity": {"method": "Calculated by the harmonic theory of Allen and Feldman, in r²SCAN+rVV10 without spin, by our plane-wave PAW DFT code. That relaxed each cell's atoms again at its volume, to 0.003 eV/Å, and found its force constants by perturbation theory, at 500 eV and Γ. They were interpolated to 4×4×4 wavevectors, with the long-ranged forces of the Born charges. A mode's diffusivity sums its couplings to the others by the heat flux, and we gave that sum's delta function a Gaussian's standard deviation of 1 to 1.1 meV, which is four spacings of the lower half of the modes. The modes have Bose–Einstein statistics, and the structure is frozen at every temperature. Anharmonicity, the long free paths of sound waves, any electrons' heat and a film's interfaces are left out.", "known_error": "It usually reads low, and it failed its check on films. For about 55 bulk oxide glasses at room temperature, it gave a median 0.8 of the measured value, and 0.65 to 1.1 for eight in ten. About a quarter of those were measured as diffusivities, which we multiplied by our own heat capacities. For 19 oxide and nitride films the median was 0.8 too, but that range was 0.5 to 1.6, and it predicted the changes between one laboratory's films no better than assuming none. In–Zn and In–Ga–Zn oxides read 0.45 to 0.75, and no oxide of Hf or Zr could be checked. Other temperatures are nearly unchecked, and the cold values can be much lower still, as Si₃N₄'s was at 100 K.", "numerical_tests": "In tests on three to fourteen oxide cells each, other k-points, a higher cutoff or HSE06 moved the value at 300 K by under 2%. Twice the atoms moved Al₂O₃'s by 2%, and SiO₂'s by −1 ± 8%. VASP's force constants, with our own sum, agreed within 3% in two cells.", "at_300_k_w_per_m_k": 0.821, "its_standard_error_over_the_cells": 0.02, "by_cell_at_300_k_w_per_m_k": {"1": 0.836, "2": 0.783, "3": 0.762, "4": 0.814, "5": 0.872, "6": 0.86}, "thermal_diffusivity_at_300_k_mm2_per_s": 0.324, "by_temperature_w_per_m_k": {"100 K": 0.443, "150 K": 0.593, "200 K": 0.697, "250 K": 0.77, "300 K": 0.821, "400 K": 0.883, "500 K": 0.917, "600 K": 0.937}}, "minimum_thermal_conductivity": {"method": "Cahill and Pohl's formula, for comparison, with the speeds of sound from Voigt's averages of VASP's r²SCAN+rVV10 elastic constants. For those a learned potential proposed how the ions follow a strain.", "known_error": "For about 75 oxides and nitrides, the value at 300 K was a median 1.0 times the measured one, and 0.7 to 1.6 for eight in ten. Such cells' Young's moduli average about a fifth under the measured ones, so the speeds are probably a tenth low.", "longitudinal_and_transverse_speeds_km_per_s": [5.27, 2.72], "at_300_k_w_per_m_k": 0.98, "at_high_temperature_w_per_m_k": 1.1}, "thermodynamics": {"method": "Our harmonic sums over the same r²SCAN+rVV10 modes of our DFT code, at constant volume.", "known_error": "They weren't checked against measurements. They leave out anharmonicity, expansion, the glass transition and the configurational entropy.", "heat_capacity_j_per_g_k": {"100 K": 0.165, "150 K": 0.244, "200 K": 0.306, "250 K": 0.353, "300 K": 0.386, "400 K": 0.429, "500 K": 0.453, "600 K": 0.468}, "vibrational_entropy_at_300_k_j_per_k_and_mole_of_atoms": 20.4, "zero_point_energy_mev_per_atom": 66.3}, "vibrations": {"method": "Our sums over the same harmonic r²SCAN+rVV10 modes and Allen–Feldman diffusivities of our DFT code, with the cells pooled. A participation ratio is 1 where all atoms share a mode's energy equally.", "known_error": "They weren't checked against measurements. In four cells of various glasses, VASP's wavenumbers agreed within about 5 cm⁻¹ (root mean square). So small a cell describes the lowest band poorly, and overstates a localised mode's participation ratio.", "columns": ["per cent of the modes", "their mean diffusivity in mm²/s", "per cent of the conductivity at 300 K", "their mean participation ratio at Γ", "per cent of the infrared intensity at Γ, by the Born charges of every cell"], "by_wavenumber_per_cm": {"0 to 50": [1.5, 0.95, 5.7, 0.16, 0.2], "50 to 100": [7.9, 0.49, 15.4, 0.25, 1.2], "100 to 150": [10.9, 0.42, 17.8, 0.31, 2.3], "150 to 200": [9.5, 0.396, 14.4, 0.38, 3.9], "200 to 250": [9.2, 0.316, 10.6, 0.39, 7.1], "250 to 300": [8.0, 0.248, 7.0, 0.38, 8.1], "300 to 350": [6.4, 0.217, 4.6, 0.33, 9.6], "350 to 400": [5.8, 0.219, 3.9, 0.27, 9.4], "400 to 450": [5.8, 0.245, 4.1, 0.26, 12.6], "450 to 500": [6.5, 0.276, 4.7, 0.28, 13.8], "500 to 550": [6.3, 0.276, 4.2, 0.28, 10.7], "550 to 600": [6.1, 0.238, 3.2, 0.25, 7.5], "600 to 650": [5.4, 0.203, 2.2, 0.2, 5.1], "650 to 700": [4.6, 0.163, 1.4, 0.16, 3.9], "700 to 750": [3.5, 0.095, 0.5, 0.1, 2.6], "750 to 800": [1.9, 0.045, 0.1, 0.05, 1.4], "800 to 850": [0.7, 0.018, 0.0, 0.03, 0.6], "850 to 900": [0.1, 0.003, 0.0, 0.01, 0.1]}}, "dielectric_response": {"method": "Perturbation theory in r²SCAN+rVV10 by our DFT code, on a shifted 2×2×2 mesh, with the ions' part from the harmonic modes at Γ. One soft mode can dominate that part in a cell, so these are medians over every cell.", "known_error": "These weren't themselves checked against measurements. In 356 oxide cells both constants were a median 2% above those of a method in VASP, whose static constant erred by about 25% against measured oxides. That one was 1.6 to 1.8 times too high for five of nine films with much La or Zr, and only 0.4 to 0.6 of the four highest measured constants, those of Nb₂O₅, SrTa₂O₆, LaLuO₃ and a bismuth borate.", "electronic_dielectric_constant": 4.34, "static_dielectric_constant": 16.2, "mean_born_charges_e": {"Ga": 3.06, "In": 3.37, "O": -2.09, "Sn": 4.08, "Zn": 2.24}}, "run_times": ["r²SCAN+rVV10 relaxation, perturbation theory with a field and Allen–Feldman sums in our DFT code, 6 runs (101 atoms): 640 to 816 s each on 16 vCPUs (AMD EPYC)."]}